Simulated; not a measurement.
{"formula": "CaBr2·6H2O", "space_group": "P321", "property": "phonon spectrum", "method": {"name": "harmonic phonons by finite displacements in r²SCAN+rVV10", "program": "The DFT code for the forces and phonopy 4.13 for the dynamical matrices, with our own scripts for the force constants, their interpolation and the sums", "known_error": "In our tests of r²SCAN on insulators without moments, the highest optical frequency at Γ, without any longitudinal shift, was typically 1.3% from the measured one (91 crystals) and the entropy at 298 K 1.2% (62), with nine in ten within about 6 and 4%, but one soft polar mode was 30% too low. Those tests had phonopy's usual interpolation, and not this one, which hasn't been tested against measurement. It's least sure for the softest sound waves, which it can make too stiff or too soft, and so for the displacements, above all in layers, chains or molecules."}, "notes": ["The force constants are from frozen waves at 4 distinct wavevectors, on a superlattice that is at least 7 Å across.", "The LO–TO splitting is from Born charges and ε∞ found by perturbation theory with r²SCAN.", "The optical frequencies at Γ are without the shift of the longitudinal modes.", "The sums over the modes are given whether or not the crystal survives to each temperature, and leave out anharmonicity and thermal expansion.", "An instability between the calculated wavevectors could be missed, as could a weak one to a uniform strain.", "The Debye temperature is that of a Debye spectrum with the same mean frequency, and can lie far from the usual one, which rests on the sound waves.", "The remaining notes are on the crystal's structure and ground state.", "The gap in r²SCAN+rVV10 is typically 20 to 30% too narrow, by our tests."], "caution": "Some of these results are doubtful; see the notes after them.", "values": {"has_imaginary_modes": false, "highest_frequency_cm-1": 3654, "optical_frequencies_at_gamma_cm-1": [61, 71, 79, 79, 117, 117, 118, 132, 132, 174, 174, 179, 200, 200, 217, 227, 227, 248, 248, 250, 255, 288, 314, 314, 395, 396, 396, 416, 416, 418, 445, 509, 509, 539, 557, 557, 684, 684, 686, 704, 704, 712, 1609, 1609, 1614, 1647, 1650, 1650, 3509, 3512, 3512, 3527, 3527, 3547, 3547, 3548, 3563, 3563, 3572, 3643], "highest_longitudinal_frequency_at_gamma_cm-1": 3654, "frequencies_at_zone_boundary_cm-1": {"M": [38, 46, 51, 61, 62, 74, 97, 104, 121, 125, 134, 136, 173, 173, 176, 198, 199, 218, 228, 228, 246, 247, 250, 255, 293, 316, 318, 383, 402, 406, 413, 417, 431, 442, 506, 506, 541, 558, 570, 678, 680, 688, 707, 712, 715, 1604, 1610, 1627, 1644, 1651, 1654, 3510, 3512, 3516, 3526, 3530, 3544, 3550, 3554, 3563, 3567, 3621, 3637], "A": [59, 59, 77, 77, 82, 90, 101, 101, 139, 139, 143, 151, 151, 161, 201, 205, 205, 217, 218, 219, 219, 250, 250, 286, 286, 288, 291, 378, 393, 393, 438, 438, 479, 479, 496, 496, 548, 548, 569, 699, 699, 723, 753, 765, 765, 1601, 1601, 1616, 1643, 1652, 1652, 3510, 3510, 3517, 3517, 3522, 3522, 3547, 3547, 3563, 3563, 3596, 3606], "L": [61, 67, 71, 77, 78, 83, 104, 109, 137, 138, 142, 153, 155, 158, 190, 205, 209, 217, 220, 222, 226, 247, 248, 286, 287, 287, 291, 336, 395, 426, 444, 475, 475, 481, 495, 496, 513, 543, 563, 698, 700, 712, 743, 772, 772, 1603, 1605, 1618, 1647, 1648, 1651, 3508, 3508, 3517, 3517, 3528, 3529, 3546, 3548, 3552, 3563, 3601, 3605]}, "dispersion_cm-1": {"(ζ, 0, 0)": {"ζ = 0": [0, 0, 0, 61, 71, 79, 79, 117, 118, 132, 132, 145, 174, 174, 179, 200, 203, 217, 227, 230, 248, 248, 250, 255, 288, 314, 317, 395, 396, 405, 416, 418, 418, 445, 509, 511, 539, 557, 576, 684, 686, 690, 704, 709, 712, 1609, 1614, 1616, 1647, 1650, 1650, 3509, 3512, 3512, 3527, 3535, 3547, 3548, 3558, 3563, 3572, 3613, 3643], "ζ = 1/4*": [24, 27, 49, 63, 67, 72, 77, 118, 122, 130, 133, 138, 173, 174, 177, 199, 201, 217, 227, 230, 247, 248, 250, 255, 290, 315, 317, 387, 402, 405, 415, 417, 424, 444, 507, 508, 540, 557, 573, 681, 682, 689, 706, 711, 713, 1607, 1610, 1623, 1646, 1650, 1652, 3510, 3512, 3513, 3526, 3533, 3546, 3550, 3556, 3563, 3569, 3616, 3641], "ζ = 1/2": [38, 46, 51, 61, 62, 74, 97, 104, 121, 125, 134, 136, 173, 173, 176, 198, 199, 218, 228, 228, 246, 247, 250, 255, 293, 316, 318, 383, 402, 406, 413, 417, 431, 442, 506, 506, 541, 558, 570, 678, 680, 688, 707, 712, 715, 1604, 1610, 1627, 1644, 1651, 1654, 3510, 3512, 3516, 3526, 3530, 3544, 3550, 3554, 3563, 3567, 3621, 3637]}, "(ζ, ζ, 0)": {"ζ = 0": [0, 0, 0, 61, 71, 79, 79, 117, 118, 132, 132, 145, 174, 174, 179, 200, 203, 217, 227, 230, 248, 248, 250, 255, 288, 314, 317, 395, 396, 405, 416, 418, 418, 445, 509, 511, 539, 557, 576, 684, 686, 690, 704, 709, 712, 1609, 1614, 1616, 1647, 1650, 1650, 3509, 3512, 3512, 3527, 3535, 3547, 3548, 3558, 3563, 3572, 3613, 3643], "ζ = 1/3*": [53, 53, 53, 61, 61, 63, 99, 109, 109, 124, 136, 136, 173, 173, 174, 199, 199, 218, 228, 228, 247, 247, 250, 253, 294, 318, 318, 383, 405, 406, 406, 420, 436, 436, 505, 505, 540, 564, 564, 677, 684, 684, 711, 712, 712, 1606, 1606, 1629, 1646, 1646, 1657, 3513, 3513, 3513, 3527, 3527, 3548, 3551, 3551, 3563, 3568, 3628, 3628], "ζ = 1/2": [38, 46, 51, 61, 62, 74, 97, 104, 121, 125, 134, 136, 173, 173, 176, 198, 199, 218, 228, 228, 246, 247, 250, 255, 293, 316, 318, 383, 402, 406, 413, 417, 431, 442, 506, 506, 541, 558, 570, 678, 680, 688, 707, 712, 715, 1604, 1610, 1627, 1644, 1651, 1654, 3510, 3512, 3516, 3526, 3530, 3544, 3550, 3554, 3563, 3567, 3621, 3637]}, "(0, 0, ζ)": {"ζ = 0": [0, 0, 0, 61, 79, 79, 79, 117, 117, 132, 132, 138, 174, 174, 187, 200, 200, 218, 227, 227, 248, 248, 250, 262, 288, 314, 314, 396, 396, 396, 416, 416, 418, 509, 509, 526, 557, 557, 615, 684, 684, 686, 704, 704, 740, 1609, 1609, 1614, 1647, 1650, 1650, 3509, 3512, 3512, 3527, 3527, 3547, 3547, 3558, 3563, 3563, 3572, 3654], "ζ = 1/4*": [45, 50, 68, 75, 76, 77, 105, 106, 116, 129, 134, 154, 159, 177, 192, 196, 206, 207, 228, 229, 240, 245, 250, 275, 286, 293, 303, 383, 386, 408, 418, 430, 433, 521, 524, 527, 534, 542, 587, 669, 698, 702, 730, 749, 751, 1604, 1606, 1615, 1645, 1649, 1653, 3509, 3511, 3513, 3521, 3523, 3543, 3546, 3548, 3562, 3562, 3580, 3633], "ζ = 1/2": [59, 59, 77, 77, 82, 90, 101, 101, 139, 139, 143, 151, 151, 161, 201, 205, 205, 217, 218, 219, 219, 250, 250, 286, 286, 288, 291, 378, 393, 393, 438, 438, 479, 479, 496, 496, 548, 548, 569, 699, 699, 723, 753, 765, 765, 1601, 1601, 1616, 1643, 1652, 1652, 3510, 3510, 3517, 3517, 3522, 3522, 3547, 3547, 3563, 3563, 3596, 3606]}}, "density_of_states": {"bin_width_cm-1": 200, "percent_of_modes": [25, 21, 16, 10, 0, 0, 0, 0, 10, 0, 0, 0, 0, 0, 0, 0, 0, 17, 3]}, "mean_frequency_cm-1": 1062, "mean_frequency_by_element_cm-1": {"Ca": 196, "O": 379, "H": 1638, "Br": 84}, "debye_temperature_of_the_mean_frequency_K": 2037, "widest_gap_cm-1": 1850, "branch_groups": [{"branches": 27, "range_cm-1": [0, 319], "kinetic_energy_percent": {"O": 58, "Br": 22, "Ca": 11}}, {"branches": 12, "range_cm-1": [333, 615], "kinetic_energy_percent": {"H": 91}}, {"branches": 6, "range_cm-1": [667, 774], "kinetic_energy_percent": {"H": 96}}, {"branches": 3, "range_cm-1": [1601, 1629], "kinetic_energy_percent": {"H": 93}}, {"branches": 3, "range_cm-1": [1643, 1657], "kinetic_energy_percent": {"H": 93}}, {"branches": 12, "range_cm-1": [3507, 3654], "kinetic_energy_percent": {"H": 94}}], "zero_point_energy_meV_per_atom": 197.5, "vibrational_free_energy_meV_per_atom": {"50 K": 197, "100 K": 195, "200 K": 187, "298 K": 172, "600 K": 101, "1000 K": -35}, "vibrational_entropy_J_per_K_mol_atoms": {"50 K": 1.7, "100 K": 5.1, "200 K": 11.5, "298 K": 16.7, "600 K": 27.8, "1000 K": 37.3}, "isochoric_heat_capacity_J_per_K_mol_atoms": {"50 K": 3.2, "100 K": 6.9, "200 K": 11.6, "298 K": 14.2, "600 K": 17.5, "1000 K": 19.7}, "isochoric_specific_heat_at_298_K_J_per_g_K": 0.966, "mean_on_site_force_constant_N_per_m": {"Ca": 117, "O": 564, "H": 268, "Br": 43}, "rms_displacement_along_one_axis_at_298_K_Å": {"Ca": 0.117, "O": 0.146, "H": 0.209, "Br": 0.143}, "rms_displacement_along_one_axis_at_0_K_Å": {"Ca": 0.054, "O": 0.076, "H": 0.156, "Br": 0.054}, "rms_displacement_by_axis_at_298_K_Å": {"Ca": {"c": 0.109, "perpendicular to c": 0.121}, "O": {"c": 0.161, "perpendicular to c": 0.138}, "H": {"c": 0.23, "perpendicular to c": 0.197}, "Br": {"c": 0.147, "perpendicular to c": 0.142}}}, "measured": ["Measured: standard entropy 410.03 J/(mol K) for CaBr2(H2O)6, or 19.525 J/(K·mol of atoms).", "Measured: standard entropy 410.03 J/(mol K) for CaBr2(H2O)6.", "Measured: standard entropy 98 cal/(mol K) for CaBr2(H2O)6 (298 K)."], "structure": {"cell": {"a": 8.053, "c": 3.903}, "sites": [["Ca", "1a", 0, 0, 0], ["O", "3e", 0.3015, 0, 0], ["O", "3f", 0.7952, 0, 0.5], ["H", "6g", 0.0968, 0.4229, 0.0984], ["H", "6g", 0.1097, 0.7759, 0.5286], ["Br", "2d", "1/3", "2/3", 0.4447]], "relaxed_in": "r²SCAN+rVV10", "starting_structure": "a measured one from the Crystallography Open Database"}, "ground_state": {"method": "r²SCAN+rVV10", "program": "dft", "energy_above_hull_meV_per_atom": 0, "magnetic_order": "none"}, "notes_on_the_results": {"notes": ["For the interpolation, each force constant, apart from the dipoles' part, which is summed by Ewald's method, is shared among its pair's periodic images, with weights that fall as the seventh power of their distance, and the shares are then adjusted to meet Born and Huang's conditions of rotational invariance and zero stress. That leaves the modes at the superlattice's own wavevectors as they were calculated.", "The zone's boundary is listed only where a wave doubles the cell. The softest mode there has 48% of its kinetic energy on Br, 31% on O and 17% on Ca, and moves the atoms mostly perpendicular to c.", "The displacements are rough, since they rest on long waves that slide layers, chains or molecules past one another.", "The dispersion's lines are in the reciprocal axes of the conventional cell, and run from Γ up to the wave that doubles the primitive cell. A point with * is interpolated, which is least sure for the lowest branches, and can make a real mode imaginary, or an imaginary one real. At ζ = 0 the longitudinal modes have their shift for that direction. On a superlattice under 10 Å across, a low mode with * can be off by half or more, as one was in our test of HfVGe.", "The remaining notes are on the crystal's structure and ground state.", "Its volume ends 5% smaller than in the measured structure from which it began. The calculation leaves out thermal and zero-point expansion."]}, "run_times": {"this_property": ["r²SCAN+rVV10 single point (21 atoms, 72 k-points): 13 s on 4 vCPUs (AMD EPYC).", "r²SCAN+rVV10 single point, 100 runs: from 5 s (21 atoms, 72 k-points) to 17 s (42 atoms, 36 k-points) on 16 vCPUs, summing to 19 min.", "r²SCAN DFPT permittivity and Born charges with their ground state (21 atoms, 45 k-points, further k-points of its own for the field's response): 13 s on 16 vCPUs (Intel Xeon).", "phonopy, phonon spectrum and thermal properties from given force constants (21 atoms): 18 s on 4 vCPUs (Intel Xeon).", "phonopy, phonon spectrum and thermal properties from given force constants (21 atoms): 61 s on 1 vCPU (Intel Xeon).", "phonopy, phonon density of states from given force constants (21 atoms): 22 s on 1 vCPU (Intel Xeon).", "phonopy, phonon dispersion from given force constants (21 atoms): 1 s on 1 vCPU (Intel Xeon).", "Together these used 5.1 vCPU-hours."]}}